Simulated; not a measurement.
{"material": "TiAl on InGaP₂(110)", "family": "semiconductors under one contact", "design": {"semiconductor": "InGaP2", "face": "(110)", "contact": "TiAl"}, "name": "TiAl on InGaP₂(110)", "semiconductor": "InGaP2", "semiconductor_face": "(110)", "contact": "TiAl", "contact_structure": "L1₀", "contact_space_group": "P4/mmm", "spin": "none, so any magnetic order is left out", "terminating_element": null, "segregated_element": null, "method": "Periodic cells of alternating semiconductor and contact, each with two interfaces and its own orientation of the contact, which takes the strain. The learned potential PET-MAD chose each cell's endings and arrangement. Our DFT code then relaxed all but the semiconductor's middle in r²SCAN (PAW, 480 eV). A barrier joins r²SCAN's Fermi level to the bulk's HSE06 band edges through the electrostatic potential in that middle, with spin–orbit coupling in the valence edge. It and the interface energy are means of the cell's two interfaces. The interface energy is against the bulk semiconductor and the strained contact, whose strain energy is the learned potential's, at the chemical potentials given, which are in the middle of any range that is left free, and against the pure element for any added atoms. That with no reservoir has each cell at the potentials that favour it least, of those that the two crystals allow with the difference between the two mixed elements held as given. A relaxation has settled once its forces are under 0.12 eV/Å and the next step promises under 0.03 eV, or once they are under 0.35 eV/Å and two steps have gained under 0.03 eV.", "check_against_measurements": {"summary": "The calculated electron barriers were compared with 84 published values, for cleanly laid metals and a few silicides on 16 semiconductors, and their difference between two semiconductors under one contact was 0.42 eV off (root mean square), or 0.38 eV without two partly finished cases. Diamond, SiC, GaN and ZnO were then set aside, as their barriers had been 0.6 to 1.2 eV off in separate checks of changing the contact, and on the other eleven it was 0.30 eV off, against 0.58 eV for predicting none, with barriers that were 0.16 eV too low on average, and nearly 0.4 eV on ZnS, ZnTe and CdTe. The difference between two contacts on one III–V crystal was worse than predicting none, and so was that between two nitrides or other such compounds on Si or Ge. On Ge, counting a later comparison, six of the seven contacts that were calculated under 0.35 eV measure 0.49 to 0.60. The ordered alloys, InAs, GaSb, AlSb, AlP, BP, BAs, BeTe, CdSe, the polar faces of CdS, compound contacts on any of these but Si and Ge, hole barriers, interface energies and the effect of changing the face are unchecked.", "properties": {"electron barrier": {"bar": "missed, with an error in a change of 0.42 eV, against a bar of 0.40 and 1.50 for predicting no change, once two partly finished cases are counted", "least_change_taken_as_resolved": "0.45 eV"}}, "failed": {"a barrier's change between two contacts on one III–V crystal": "an error in a change of 0.22 eV, against a bar of 0.40 and 0.17 for predicting no change", "a barrier's change between two nitrides or other such compounds on Si or Ge": "an error in a change of 0.36 eV, against a bar of 0.40 and 0.26 for predicting no change"}}, "notes": ["every interface is clean and at 0 K; the search lets the outer 3 to 4 Å of each crystal mix, which for a reactive metal can take up most or all of the contact, as that may be only 11 Å thick", "the search is short and can miss the lowest arrangement, and the barriers have no image lowering or band bending", "the k-mesh is shifted to leave out the zone's centre, so states at a band's very edge aren't sampled; a negative barrier means that the Fermi level lies in the band, and its size is rough", "VASP supplied the band edges' small steps from the k-mesh to the true extrema, and the spin–orbit shift", "the two mixed elements' chemical potentials differ as the energies of formation of InP and GaP do, or as nearly as the contact allows", "InGaP₂ is an ordered crystal, which stands for the alloy with equal parts"], "caution": "Some of these results are doubtful; see the notes after them.", "electron_barrier_eV": 0.5, "hole_barrier_eV": 1.24, "hse06_band_gap_eV": 1.73, "interface_energy_J_per_m2": -0.4, "interface_energy_with_no_reservoir_J_per_m2": 0.16, "values_are": "means over the cells", "cells_without_a_result": 0, "barrier_standard_error_eV": 0.14, "barrier_standard_error_is": "from the 0.14 eV by which such a contact's cells usually scatter", "chemical_potentials_against_the_elements_eV": {"In": -0.35, "Ga": -0.64, "P": -0.35, "Ti": -0.45, "Al": -0.45}, "cells": [{"contact_face": "(110)", "contact_strains_percent": [1.6, -1.6], "area_angstrom2": 45.7, "formula": "Al16Ga12In10P26Ti20", "electron_barrier_eV": 0.5, "hole_barrier_eV": 1.24, "interface_energy_J_per_m2": -0.4, "k_mesh": [4, 4, 1], "largest_force_eV_per_angstrom": 0.032, "relaxation_settled": true, "thickest_mixed_layer_angstrom": 0.0, "contact_atoms": 36, "contact_atoms_over_3.6_angstrom_from_the_semiconductors": 20, "structure_from_the_learned_potential": {"lattice_angstrom": [[4.002, 5.714, 0.0], [-4.002, 5.714, 0.0], [3.994, -0.028, 36.114]], "species": ["Ti", "Ti", "Ti", "Ti", "Al", "Al", "Al", "Al", "Ti", "Ti", "Ti", "Ti", "P", "P", "P", "P", "Ga", "Ga", "In", "In", "P", "P", "Ga", "P", "Ga", "P", "P", "In", "P", "In", "Ga", "P", "Ga", "P", "P", "In", "P", "In", "Ga", "P", "Ga", "P", "P", "In", "P", "In", "Ga", "P", "Ga", "P", "P", "P", "In", "In", "Ga", "Ga", "P", "P", "P", "P", "Ti", "Ti", "Ti", "Ti", "Al", "Al", "Al", "Al", "Ti", "Ti", "Ti", "Ti", "Al", "Al", "Al", "Al", "Ti", "Ti", "Ti", "Ti", "Al", "Al", "Al", "Al"], "cartesian_positions_angstrom": [[-1.993, 8.518, -15.24], [2.009, 8.518, -15.24], [-1.993, 5.674, -15.225], [2.009, 5.675, -15.225], [0.008, 9.944, -13.926], [0.008, 4.23, -13.926], [0.007, 7.065, -13.814], [0.007, 1.351, -13.814], [2.009, 8.457, -12.35], [-1.993, 8.457, -12.35], [2.007, 5.583, -12.329], [-1.995, 5.583, -12.328], [0.006, 9.796, -11.514], [0.006, 4.083, -11.514], [-1.994, 7.098, -10.204], [2.009, 7.098, -10.204], [0.007, 11.522, -9.84], [0.007, 5.809, -9.84], [-1.995, 8.55, -8.047], [2.007, 8.55, -8.047], [0.006, 10.103, -7.961], [0.006, 4.389, -7.961], [4.002, 5.714, -6.003], [-2.001, 7.021, -6.003], [0.0, 5.714, -6.003], [2.001, 7.021, -6.003], [0.0, 10.119, -4.002], [2.001, 2.857, -4.002], [0.0, 4.406, -4.002], [-2.001, 2.857, -4.002], [4.002, 5.714, -2.001], [-2.001, 7.021, -2.001], [0.0, 5.714, -2.001], [2.001, 7.021, -2.001], [0.0, 10.119, 0.0], [2.001, 2.857, 0.0], [0.0, 4.406, 0.0], [-2.001, 2.857, 0.0], [4.002, 5.714, 2.001], [-2.001, 7.021, 2.001], [0.0, 5.714, 2.001], [2.001, 7.021, 2.001], [0.0, 10.119, 4.002], [2.001, 2.857, 4.002], [0.0, 4.406, 4.002], [-2.001, 2.857, 4.002], [4.002, 5.714, 6.003], [-2.001, 7.021, 6.003], [0.0, 5.714, 6.003], [2.001, 7.021, 6.003], [-0.002, 10.097, 7.956], [-0.002, 4.383, 7.957], [-2.003, 8.545, 8.049], [1.998, 8.545, 8.049], [-0.006, 11.51, 9.84], [-0.006, 5.796, 9.84], [-2.006, 7.083, 10.199], [1.996, 7.083, 10.199], [-0.004, 4.068, 11.509], [-0.004, 9.781, 11.508], [1.998, 5.57, 12.321], [-2.004, 5.57, 12.321], [2.0, 8.44, 12.344], [-2.002, 8.44, 12.344], [-0.003, 7.046, 13.806], [-0.003, 1.333, 13.806], [-0.001, 9.927, 13.92], [-0.001, 4.214, 13.92], [-2.002, 5.653, 15.218], [2.0, 5.653, 15.218], [-2.001, 8.496, 15.232], [2.001, 8.496, 15.232], [-0.001, 1.362, 16.631], [-0.001, 4.222, 16.661], [-0.001, 7.075, 16.631], [-0.001, 9.935, 16.661], [-2.001, 8.498, 18.053], [2.001, 5.658, 18.053], [2.001, 8.498, 18.053], [-2.001, 5.658, 18.053], [-0.001, 1.359, 19.473], [-0.001, 4.219, 19.443], [-0.001, 7.072, 19.473], [-0.001, 9.932, 19.443]]}, "structure_relaxed_in_r2scan": {"lattice_angstrom": [[4.002, 5.714, 0.0], [-4.002, 5.714, 0.0], [3.993, -0.009, 36.104]], "species": ["Ti", "Ti", "Ti", "Ti", "Al", "Al", "Al", "Al", "Ti", "Ti", "Ti", "Ti", "P", "P", "P", "P", "Ga", "Ga", "In", "In", "P", "P", "Ga", "P", "Ga", "P", "P", "In", "P", "In", "Ga", "P", "Ga", "P", "P", "In", "P", "In", "Ga", "P", "Ga", "P", "P", "In", "P", "In", "Ga", "P", "Ga", "P", "P", "P", "In", "In", "Ga", "Ga", "P", "P", "P", "P", "Ti", "Ti", "Ti", "Ti", "Al", "Al", "Al", "Al", "Ti", "Ti", "Ti", "Ti", "Al", "Al", "Al", "Al", "Ti", "Ti", "Ti", "Ti", "Al", "Al", "Al", "Al"], "cartesian_positions_angstrom": [[-1.995, 8.504, -15.244], [2.007, 8.504, -15.244], [-1.995, 5.655, -15.216], [2.007, 5.655, -15.216], [0.006, 9.935, -13.912], [0.006, 4.221, -13.912], [0.006, 7.054, -13.794], [0.006, 1.341, -13.794], [2.007, 8.448, -12.349], [-1.995, 8.448, -12.349], [2.006, 5.563, -12.329], [-1.996, 5.563, -12.329], [0.005, 9.781, -11.499], [0.005, 4.068, -11.499], [-1.996, 7.105, -10.182], [2.006, 7.105, -10.182], [0.005, 11.516, -9.871], [0.005, 5.803, -9.871], [-1.998, 8.555, -8.053], [2.004, 8.555, -8.053], [0.003, 10.116, -7.96], [0.003, 4.402, -7.96], [4.002, 5.714, -6.003], [-2.001, 7.021, -6.003], [0.0, 5.714, -6.003], [2.001, 7.021, -6.003], [0.0, 10.119, -4.002], [2.001, 2.857, -4.002], [0.0, 4.406, -4.002], [-2.001, 2.857, -4.002], [4.002, 5.714, -2.001], [-2.001, 7.021, -2.001], [0.0, 5.714, -2.001], [2.001, 7.021, -2.001], [0.0, 10.119, 0.0], [2.001, 2.857, 0.0], [0.0, 4.406, 0.0], [-2.001, 2.857, 0.0], [4.002, 5.714, 2.001], [-2.001, 7.021, 2.001], [0.0, 5.714, 2.001], [2.001, 7.021, 2.001], [0.0, 10.119, 4.002], [2.001, 2.857, 4.002], [0.0, 4.406, 4.002], [-2.001, 2.857, 4.002], [4.002, 5.714, 6.003], [-2.001, 7.021, 6.003], [0.0, 5.714, 6.003], [2.001, 7.021, 6.003], [-0.002, 10.111, 7.958], [-0.002, 4.398, 7.958], [-2.003, 8.551, 8.056], [1.999, 8.551, 8.056], [-0.004, 11.506, 9.872], [-0.004, 5.792, 9.872], [-2.005, 7.094, 10.181], [1.997, 7.094, 10.181], [-0.004, 4.053, 11.497], [-0.004, 9.767, 11.497], [1.997, 5.549, 12.326], [-2.005, 5.549, 12.326], [1.998, 8.434, 12.349], [-2.005, 8.434, 12.349], [-0.004, 7.04, 13.792], [-0.004, 1.327, 13.792], [-0.004, 9.92, 13.91], [-0.004, 4.207, 13.91], [-2.005, 5.642, 15.214], [1.997, 5.642, 15.214], [-2.005, 8.492, 15.243], [1.997, 8.492, 15.243], [-0.004, 1.351, 16.635], [-0.004, 4.217, 16.668], [-0.004, 7.065, 16.635], [-0.004, 9.931, 16.668], [-2.005, 8.493, 18.051], [1.997, 5.653, 18.051], [1.998, 8.493, 18.051], [-2.005, 5.653, 18.051], [-0.004, 1.353, 19.467], [-0.004, 4.218, 19.435], [-0.004, 7.066, 19.467], [-0.004, 9.932, 19.435]]}}], "notes_on_the_results": {"notes": ["in cell 1 the two interfaces together are rich in the semiconductor's anions, as the search could choose among a face's endings and add atoms; a real contact with fewer to draw on could have another barrier", "a negative interface energy may mean that the two crystals gain by reacting, or may come from where a free chemical potential was put in its range. The barrier is that of the arrangements found, and another search could give a different one", "the search could add or remove atoms at the chemical potentials given, as if from a reservoir, and the interface energy includes what that gained; had the two crystals been their only source, with pure elements left over or the alloy's proportions shifted, the same cells would give 0.16 J/m², or less if those elements reacted in turn"]}, "run_times": ["structure search with the learned potential PET-MAD, 5 runs (84 to 207 atoms): 344 to 994 s each on 16 vCPUs (AMD EPYC, Intel Xeon).", "r²SCAN relaxation in our DFT code (84 atoms): 36 s on 16 vCPUs (AMD EPYC).", "r²SCAN single point in our DFT code (84 atoms): 234 s on 16 vCPUs (AMD EPYC)."]}